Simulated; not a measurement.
{"formula": "Ni5AuZn4", "space_group": "P4/mmm", "property": "Mössbauer parameters", "of": {"nucleus": "197Au"}, "method": {"name": "r²SCAN", "program": "dft", "known_error": "Those of linear gold(I) were 11 to 38% too small, and those of square-planar gold(III) up to 1.9 mm/s off, most of all where the measured one is near zero."}, "notes": ["Spin–orbit coupling is left out, which can move the gradients at and beside Au. In our tests it moved some heavy elements' by next to nothing, and Bi's in Bi₂Se₃ by over half."], "structure": {"cell": {"a": 2.88, "c": 14.51}, "sites": [["Ni", "1a", 0, 0, 0], ["Ni", "2g", 0, 0, 0.1919], ["Ni", "2g", 0, 0, 0.3818], ["Au", "1d", 0.5, 0.5, 0.5], ["Zn", "2h", 0.5, 0.5, 0.096], ["Zn", "2h", 0.5, 0.5, 0.2893]], "relaxed_in": "r²SCAN", "starting_structure": "a calculated one from the Alexandria database"}, "values": {"sites": {"Au": {"isomer_shift_mm_per_s": null, "quadrupole_splitting_mm_per_s": 0.24, "Vzz_1e21_V_per_m2": 2.26, "asymmetry": 0, "Vzz_axis": "along c"}}}, "ground_state": {"method": "r²SCAN", "program": "dft", "energy_above_hull_meV_per_atom": 35, "magnetic_order": "none"}, "notes_on_the_results": {"notes": ["The parameters are for atoms at rest. Velocities are for the γ ray of 77.3 keV. The splitting has the sign of eQVzz, for the ground level's tabulated quadrupole moment Q of +547 mb (Stone, IAEA, INDC(NDS)-0833, 2021).", "At Au the isomer shift comes out as +1.72 mm/s.", "By Löwdin's projections in the DFT code, Au's d orbitals hold 9.73 electrons, and dxy + dx²−y² − (dxz + dyz)/2 − dz² is +0.01, with z along the axis of Vzz. These counts move charge from anions to cations, so they compare only between sites with like neighbours, and to about 0.03 electron. A positive imbalance makes Vzz more positive, but uneven p orbitals, which aren't counted, often outweigh it.", "The isomer shift is against a source in Pt, from the density at the nucleus by a straight line that is fitted to the measured shifts of 12 sites. It misses those by nearly a fifth of their range, so the shift isn't given as a value."]}, "run_times": {"this_property": ["r²SCAN single point with electric field gradients (10 atoms, 3,136 k-points): 48 s on 4 vCPUs (Intel Xeon).", "r²SCAN single point with electric field gradients on a coarser k-mesh as a check (10 atoms, 1,452 k-points): 33 s on 4 vCPUs (Intel Xeon).", "r²SCAN single point (10 atoms, 864 k-points): 45 s on 4 vCPUs (AMD EPYC).", "Together these used 8.4 vCPU-minutes."]}}